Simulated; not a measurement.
{"property": "XPS core-level shifts at a defect", "host": "Hf₀.₅Zr₀.₅O₂ in hafnia's polar orthorhombic form, with Hf and Zr in alternate (001) planes", "formula": "HfZrO4", "space_group": "Pc", "defect": "W on a site of Hf", "symbol": "W_Hf(+2)", "charge": 2, "series": ["Core-level shifts of the host's atoms around a guest on a site of Hf in Hf₀.₅Zr₀.₅O₂ in hafnia's polar orthorhombic form, with Hf and Zr in alternate (001) planes"], "method": "Every value is calculated by DFT, and not measured, in the plane-wave PAW program VASP 6.6.1. The cell has 144 sites, on a lattice from r²SCAN in our DFT code, with one mean-value k-point, a cutoff of 410 eV and the PAW files Hf_sv_GW, O, W_sv and Zr_sv. The start is the lowest state of this charge in an earlier search of many sites, shapes and spins, in r²SCAN and HSE06. Its relaxation is in the meta-GGA r²SCAN, as a closed shell. That state's bonds, charges and core levels are used to choose at most three atoms, within 5.5 Å of the defect. On that structure, r²SCAN, the screened hybrid HSE06 and the GGA PBEsol give each one's binding energy as the difference of two total energies (ΔSCF), without and with a whole core hole. Its electron leaves the cell, the valence electrons relax, and the atoms and the other core electrons are held. The hole has no spin, and there is no spin–orbit coupling. Such an energy holds a constant of the PAW file, so only its shift is given, from a reference in the same supercell. Our own code aligns each cell with the perfect one by its far atoms' core levels, and takes out the potential of a charged defect's images, as Kumagai and Oba's point charges (Phys. Rev. B 89, 195205) in the crystal's calculated static permittivity. Bader charges are from critic2, with the smooth valence density summed in the whole density's basins, so they can differ from all-electron ones. The warm-ups start from neutral atoms' density, which in a charged cell draws a harmless warning from VASP's mixer (BRMIX).", "definitions": "A positive shift is to a higher binding energy. It's that between two peaks of one sample, with one Fermi level, in the limit of few defects. A defect that moves the Fermi level also moves all the peaks together, which isn't counted. A charged defect's own potential is counted, with no screening by free carriers or by a nearby defect of the other sign. The initial-state part is from the Kohn–Sham core level in the ground state, and the screening part is the rest, which is negative where the electrons screen the hole better than at the reference. The final state is the one that an SCF with a closed shell reached, and there are no satellites, widths or intensities. Few atoms lie beside a dilute defect, so a shift doesn't show that its peak could be seen. A small v is a vacancy.", "lab_check": "This method missed its lab check, whose mark was a mean miss of 25%. On 36 shifts of a host's atom with one or two known bonds changed, r²SCAN's mean miss was 0.63 eV, or 56% of the measured shifts' mean size (59% in HSE06 and 52% in PBEsol). Of the 34 that were measured at 0.3 eV or more, it gave 33 the right sign and 1 almost no shift, but it gave the smaller shift of Si–H in silicon the wrong sign. All are lines of O, C, Si, Ge or As, so no metal's line was checked, and none was measured at a lone defect in a bulk crystal. They are of the same bond at a surface, at an interface or in a film, where its strain, screening and charge differ. Our shift was too large in 13 of the 14 where our defect was charged (mostly O–H), and too small in 15 of the 22 where it was neutral. On 6 shifts between two forms of a guest, mostly in heavily doped or implanted samples, r²SCAN's mean miss was 2.55 eV (89%), with every sign right. Most of that miss is from two shifts in SiO₂ between forms of opposite charge, which it made about 2.5 times too large.", "known_error": "In our tests in r²SCAN, a cell about twice as large moved 35 shifts at 16 charged defects by a mean 0.02 eV (1.5% of their mean size) and at most 0.08, and 12 shifts at 6 neutral ones by a mean 0.04 eV (6%) and at most 0.15, at a deep defect in silicon. A cutoff of 600 eV with harder PAW files for the light elements moved 20 shifts by a mean 0.01 eV (0.7%). Like atoms' core levels in the perfect cells differ by up to 0.04 eV, and mostly by under 0.01, so a shift of under 0.1 eV means little. Searching 61 defects again, with three times the random moves, found a lower state at 7 of their 183 stable charges (4%).", "notes": ["W's own line isn't given, as this defect is the reference for W's other forms in this crystal.", "In our tests on a few gas molecules, this PAW file for Hf, with its frozen core, made Hf 4f shifts from the HfO₂ molecule's line about 0.3 eV (19%) larger than all-electron ΔSCF's in PySCF."], "lines": [{"line": "O 1s", "atom": "O2", "which": "the O whose bonds the defect changes most, or one of several such, which is on or near a site of its own, 1.8 Å from the nearest part of the defect", "neighbours_in_r²SCAN": "1 W at 1.84 Å, 1 Hf at 2.32 Å and 1 Zr at 2.39 Å", "Bader_charge_in_r²SCAN_e": -1.13, "against": "the line of O on the same kind of site in the perfect crystal", "shift_eV": {"r²SCAN": 1.27, "HSE06": 1.33, "PBEsol": 1.19}, "shift_from_the_mean_line_of_all_its_sites_eV": {"r²SCAN": 1.05, "HSE06": 1.09, "PBEsol": 0.96}, "agreement_between_methods": "The three methods agree on the sign. They span 0.14 eV, or 11% of their mean size.", "parts_in_r²SCAN_eV": {"initial_state": 1.67, "screening": -0.4}, "alignment_and_images_included_in_r²SCAN_eV": 0.26, "reference_sites_in_r²SCAN": [{"share": 0.25, "neighbours": "2 Hf at 2.12 to 2.24 Å and 2 Zr at 2.15 to 2.26 Å", "Bader_charge_e": -1.34, "shift_from_the_mean_eV": 0.21}, {"share": 0.25, "neighbours": "2 Hf at 2.13 to 2.25 Å and 2 Zr at 2.13 to 2.26 Å", "Bader_charge_e": -1.34, "shift_from_the_mean_eV": 0.23}, {"is_this_atom's": true, "share": 0.25, "neighbours": "2 Hf at 2.04 to 2.13 Å and 1 Zr at 2.17 Å", "Bader_charge_e": -1.32, "shift_from_the_mean_eV": -0.22}, {"share": 0.25, "neighbours": "2 Zr at 2.04 to 2.16 Å and 1 Hf at 2.13 Å", "Bader_charge_e": -1.32, "shift_from_the_mean_eV": -0.22}]}, {"line": "Zr 3d", "atom": "Zr17", "which": "of the Zr at and around the defect, the one with the largest initial-state shift, which is on or near a site of its own, 3.7 Å from the nearest part of the defect", "neighbours_in_r²SCAN": "7 O at 2.12 to 2.26 Å", "Bader_charge_in_r²SCAN_e": 2.69, "against": "the line of Zr in the perfect crystal", "shift_eV": {"r²SCAN": 0.43, "HSE06": 0.45, "PBEsol": 0.41}, "agreement_between_methods": "The three methods agree on the sign. They span 0.04 eV, or 9% of their mean size.", "parts_in_r²SCAN_eV": {"initial_state": 0.46, "screening": -0.03}, "alignment_and_images_included_in_r²SCAN_eV": 0.25, "reference_sites_in_r²SCAN": [{"neighbours": "7 O at 2.04 to 2.26 Å", "Bader_charge_e": 2.67}]}, {"line": "Hf 4f", "atom": "Hf18", "which": "of the Hf at and around the defect, the one with the largest initial-state shift, which is on or near a site of its own, 3.8 Å from the nearest part of the defect", "neighbours_in_r²SCAN": "7 O at 2.02 to 2.32 Å", "Bader_charge_in_r²SCAN_e": 2.66, "against": "the line of Hf in the perfect crystal", "shift_eV": {"r²SCAN": 0.35, "HSE06": 0.37, "PBEsol": 0.35}, "agreement_between_methods": "The three methods agree on the sign. They span 0.02 eV, or 6% of their mean size.", "parts_in_r²SCAN_eV": {"initial_state": 0.35, "screening": 0.0}, "alignment_and_images_included_in_r²SCAN_eV": 0.24, "reference_sites_in_r²SCAN": [{"neighbours": "7 O at 2.04 to 2.25 Å", "Bader_charge_e": 2.66}]}], "structure_in_r²SCAN": {"shape": "One W lies on a 7-fold site of Hf, with 7 O at 1.84 to 2.19 Å.", "largest_force_eV_per_Å": 0.03, "triplet_above_the_closed_shell_at_this_structure_and_k_point_eV": 3.22, "nearest_and_most_shifted_atoms": {"columns": "atom, x, y and z (Å from the defect's middle), Bader charge (e), and initial-state shift (eV; Hf 4f, O 1s and Zr 3d) from its own site in the perfect crystal, or for one of the defect's own atoms from its reference", "rows": ["W1 0.000 0.000 0.000 +3.06 –", "O2 -0.844 1.508 -0.623 -1.13 +1.67", "O3 0.919 -1.256 -1.186 -1.23 +1.14", "O4 -1.264 -0.927 1.200 -1.25 +0.99", "O5 0.448 0.958 1.675 -1.23 +0.93", "O6 1.667 0.954 -0.607 -1.25 +0.90", "O7 -1.550 -0.917 -1.203 -1.28 +0.58", "O8 1.247 -1.314 1.230 -1.30 +0.55", "O9 -2.137 1.726 1.828 -1.31 +0.26", "O10 0.526 1.008 -3.240 -1.31 +0.28", "Zr11 2.318 0.033 -2.542 +2.67 +0.37", "Zr12 2.322 0.011 2.542 +2.68 +0.31", "Zr13 -0.357 -2.385 -2.541 +2.67 +0.29", "Zr14 -0.317 -2.370 2.561 +2.68 +0.32", "Hf15 -2.647 -2.344 -0.001 +2.66 +0.29", "O16 -0.927 -3.355 -0.727 -1.31 +0.28", "Zr17 -0.355 2.711 2.560 +2.69 +0.46", "Hf18 -2.705 2.725 0.054 +2.66 +0.35"]}, "primitive_cell_Å": ["0.0000 5.0511 0.0000", "-0.0077 0.0000 5.0781", "5.2654 0.0000 -0.0080"], "supercell_matrix": [[-2, 1, -1], [1, -2, -1], [-1, -2, 1]], "nearest_image_Å": 12.5}, "run_times": ["r²SCAN relaxation in VASP, with core levels and a triplet's single point (144 atoms): 1,136 s on 16 vCPUs (Intel Xeon).", "r²SCAN relaxation of the perfect cell in VASP, with core levels (144 atoms): 748 s on 16 vCPUs (AMD EPYC).", "r²SCAN single point in VASP, and its Bader charges in critic2, 2 runs (144 atoms): 243 to 316 s each on 16 vCPUs (AMD EPYC).", "r²SCAN single points without a core hole and with each, in VASP, from a semilocal warm-up, 4 runs (144 atoms): 438 to 1,301 s each on 16 vCPUs (AMD EPYC, Intel Xeon).", "HSE06 single point without a core hole, in VASP, from a semilocal warm-up, 2 runs (144 atoms): 1,276 to 1,476 s each on 16 vCPUs (AMD EPYC, Intel Xeon).", "HSE06 single point with a core hole, in VASP, from a semilocal warm-up, 9 runs (144 atoms): 953 to 1,939 s each on 16 vCPUs (AMD EPYC, Intel Xeon).", "PBEsol single points without a core hole and with each, in VASP, from a semilocal warm-up, 4 runs (144 atoms): 208 to 1,415 s each on 16 vCPUs (AMD EPYC, Intel Xeon).", "PBEsol single point without a core hole, in VASP, from a semilocal warm-up (144 atoms): 122 s on 16 vCPUs (AMD EPYC)."]}